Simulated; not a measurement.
{"material": "amorphous SiO₂/largely crystalline HfO₂ with an oxide layer of 75% P and 25% Ba", "family": "dipole layers between amorphous silica and largely crystalline hafnia", "design": {"dopant": "P", "codopant": "Ba", "share": 25}, "added_cations_1e14_per_cm2": {"Ba": 1.81, "P": 5.44}, "method": "Learned potentials made this structure. NEP89 quenched the two films, and PET-MAD relaxed them, and then, with every mass set to 25 u, melted the middle of the stack at 5000 K, held it at 3200 K for 4.5 ps, cooled it to 1400 K in 9 ps and then to 100 K, and relaxed it. r²SCAN at 500 eV (PAW, Γ point, dipole correction) then relaxed it for up to 12 steps, towards 0.12 eV/Å. Atoms tagged 0 stayed where the potentials put them, and those tagged 2 moved as one body. The undoped stacks' and crystalline oxides' values were calculated beforehand in the DFT code, with the same PAW files. A threshold shift is the vacuum step of a blank, which is the same stack with a layer of HfO₂, less this stack's. In trials with P alone, no chain of bonds joined the silica to the hafnia in 3 of 16 cells. The shift of such a cell is that of two separate faces with the oxide between them, and not of a bonded gate stack.", "check_against_measurements": "This method missed its check: for six elements, differences between mean shifts were 0.32 V off, where 0.25 was allowed and predicting no change gives 0.44. That supports a large change's direction, and not its size. The other quantities are unchecked. No measured shift was compared for Ba. No measured shift was compared for P.", "limits": "There is no silicon channel, gate metal or fixed charge, and the layer was put at the interface by hand. The potentials have no explicit long-range electrostatics. PET-MAD's energies favour large dipoles more than r²SCAN's do, so it probably exaggerates differences between layers. The slab's free faces can set its gap. The melt's height is fixed by an assumed volume for each oxide, which the added thickness mostly repeats.", "note": "This is one small glass. Its step scatters from glass to glass by 0.6 to 1.2 V, depending on the layer, so only the mean of many is a prediction. A state's shares are as the DFT code divides it among the atoms, and another division would give other shares.", "zero_of_the_shifts": "The blank only adds HfO₂ to HfO₂, which should shift nothing, yet its vacuum step lies 0.26 ± 0.05 V from that of the stack with no layer, for an unknown cause. So the zero of these shifts is unsure by about that much, and those from the blank were mostly more negative than the measured ones.", "threshold_shift_of_all_cells_V": {"mean": -0.817, "standard_error": 0.097, "cells": 127, "mean_from_the_stack_with_no_layer": -0.553}, "r2SCAN": {"vacuum_step_hafnia_less_silica_eV": -0.145, "slab_gap_eV": 4.324, "highest_filled_state_shares": {"Si": 0.0, "O": 0.95, "Hf": 0.05, "P": 0.0, "Ba": 0.0}, "lowest_empty_state_shares": {"Si": 0.0, "O": 0.41, "Hf": 0.56, "P": 0.02, "Ba": 0.0}, "threshold_shift_V": -1.363, "largest_force_left_eV_per_angstrom": 0.477, "dopants": {"Ba": {"effective_coordination_number": 6.36, "oxygen_bond_angstrom": 2.74, "share_of_its_oxygens_on_Si": 0.64, "share_of_its_oxygens_on_Hf": 0.29}, "P": {"effective_coordination_number": 3.92, "oxygen_bond_angstrom": 1.538, "share_of_its_oxygens_on_Si": 0.21, "share_of_its_oxygens_on_Hf": 0.67}}, "Si_O_Si_bridges": 44, "oxygens_on_one_Si": 9, "O_O_bonds": 0}, "structure_from_the_learned_potentials": {"cell_angstrom": [10.5, 10.5, 30.0], "elements": "Si O O O O O O Si O Si O O Si O Si Si O O O O O O O Si O Si Si Si O Si O O Si O Si O O O Si Si O O O O O O Si Si O O O O O O Si Si O O O O O Si Si O O O O Si O Si O Si O Hf Hf O Hf Hf Hf O O Hf Hf O O Hf Hf O Hf O O O O O O O Hf O Hf Hf O O O Hf O O O O O O Hf O O Hf O O O Hf O O O Hf O O O Hf O Hf O O O O O O O Hf Hf O Hf Hf O O O O O P P O O O O O Ba O P O O O O O P O O P Ba O O O P", "tags": "0001010101010001011001101010100111000001011010011110001100101100101111101222212122212212112121222111122122112211111112222221122111212121122121111111111111111111111111111", "positions_angstrom": [[4.192, 7.309, 6.2], [10.113, 2.678, 6.876], [5.676, 0.878, 5.078], [6.109, 4.588, 12.297], [7.445, 2.252, 6.584], [3.319, 8.501, 12.139], [2.158, 2.069, 6.355], [3.774, 9.302, 10.772], [2.629, 6.923, 5.973], [1.678, 4.221, 11.261], [1.363, 6.406, 8.301], [2.293, 9.139, 10.154], [7.486, 5.762, 8.535], [6.693, 7.176, 8.422], [5.198, 10.013, 5.897], [8.115, 0.366, 9.685], [8.448, 8.192, 6.334], [7.522, 5.408, 10.156], [8.317, 8.469, 13.433], [10.499, 6.681, 5.933], [5.989, 3.708, 5.21], [2.434, 2.83, 10.879], [0.669, 7.406, 10.763], [3.377, 1.341, 7.15], [0.79, 9.875, 12.084], [1.363, 6.176, 6.673], [0.058, 0.585, 11.285], [5.959, 2.256, 5.96], [4.231, 0.32, 11.114], [1.162, 3.162, 7.036], [6.44, 9.789, 6.918], [1.19, 4.641, 18.649], [1.215, 6.145, 9.899], [9.066, 0.079, 10.964], [8.837, 1.728, 7.181], [5.156, 6.067, 5.841], [8.263, 9.516, 8.737], [6.666, 4.734, 7.58], [5.213, 7.354, 9.038], [1.844, 7.342, 14.652], [4.788, 8.552, 5.294], [5.507, 2.082, 12.433], [5.078, 6.092, 10.1], [4.737, 2.256, 7.06], [6.684, 0.832, 10.291], [1.644, 3.34, 8.592], [6.424, 5.077, 5.986], [5.728, 0.677, 11.609], [6.336, 9.925, 12.433], [4.254, 4.167, 14.048], [0.325, 4.814, 10.445], [8.926, 6.031, 7.851], [8.643, 1.626, 8.788], [3.774, 10.405, 6.566], [5.567, 3.43, 13.341], [6.757, 8.475, 13.112], [4.245, 7.67, 7.798], [7.83, 5.786, 5.486], [5.029, 8.667, 9.963], [1.404, 4.589, 6.35], [1.267, 7.569, 13.128], [1.678, 8.466, 11.677], [8.938, 6.659, 6.341], [8.978, 0.225, 6.569], [9.369, 3.817, 13.519], [2.813, 1.052, 8.648], [2.531, 5.528, 10.748], [1.95, 2.05, 9.547], [0.695, 1.128, 9.929], [6.258, 5.799, 11.2], [6.616, 7.141, 12.046], [8.029, 9.513, 7.126], [2.939, 8.428, 15.071], [9.626, 1.513, 24.495], [4.379, 9.346, 23.394], [0.88, 7.908, 24.918], [6.128, 1.511, 24.496], [0.578, 2.764, 19.559], [9.626, 6.762, 24.494], [4.401, 9.83, 21.265], [2.628, 8.23, 23.102], [7.876, 9.349, 23.397], [2.628, 6.759, 24.491], [4.539, 1.354, 19.729], [0.874, 5.467, 24.861], [0.878, 4.096, 23.392], [8.368, 0.224, 17.875], [7.872, 5.469, 24.868], [2.792, 0.592, 20.772], [0.89, 9.454, 21.321], [7.879, 2.662, 24.921], [0.774, 6.52, 20.2], [6.128, 2.982, 23.106], [10.04, 6.491, 18.101], [7.879, 7.911, 24.922], [4.377, 7.908, 24.92], [7.876, 4.099, 23.395], [0.776, 1.4, 20.953], [4.612, 9.237, 15.696], [6.15, 0.278, 20.686], [7.873, 9.728, 21.286], [2.628, 2.979, 23.1], [4.376, 2.658, 24.92], [4.455, 6.52, 18.117], [7.873, 0.22, 24.87], [9.616, 0.26, 22.91], [4.857, 8.286, 17.328], [7.901, 6.733, 20.892], [0.88, 2.658, 24.919], [2.623, 0.255, 22.909], [2.851, 4.846, 20.612], [9.665, 1.348, 18.948], [3.823, 4.558, 18.703], [9.796, 10.42, 20.736], [5.641, 0.552, 15.235], [0.504, 7.563, 15.544], [8.814, 9.281, 16.521], [0.878, 9.346, 23.393], [9.626, 8.234, 23.106], [6.123, 0.259, 22.91], [0.874, 0.217, 24.863], [4.378, 4.097, 23.393], [2.624, 5.505, 22.908], [6.779, 10.38, 18.848], [7.798, 1.828, 20.837], [6.128, 6.76, 24.494], [6.122, 5.508, 22.908], [5.994, 5.878, 20.749], [6.197, 6.095, 18.823], [4.074, 6.577, 20.24], [4.378, 0.217, 24.865], [9.61, 9.314, 18.973], [6.129, 8.233, 23.106], [2.264, 10.152, 19.026], [9.615, 5.509, 22.909], [3.865, 2.68, 18.192], [10.344, 8.385, 17.308], [9.627, 2.984, 23.106], [2.628, 1.51, 24.493], [9.466, 5.652, 20.871], [4.377, 5.466, 24.864], [6.763, 3.279, 19.05], [7.561, 4.286, 21.252], [2.625, 2.788, 20.049], [2.019, 6.975, 18.028], [0.105, 2.981, 13.427], [6.286, 1.814, 15.798], [6.453, 2.906, 14.645], [2.436, 5.756, 14.791], [3.045, 3.656, 16.216], [4.517, 5.683, 16.152], [10.373, 1.877, 12.266], [9.42, 6.264, 12.683], [0.822, 4.204, 21.249], [7.764, 3.181, 20.12], [9.204, 3.803, 19.728], [3.428, 0.279, 16.845], [7.708, 1.468, 16.293], [5.785, 8.309, 14.381], [5.439, 2.425, 16.898], [3.557, 4.787, 15.374], [0.579, 2.209, 14.6], [1.234, 3.972, 12.812], [2.127, 0.288, 17.627], [9.79, 10.308, 14.392], [1.839, 1.818, 17.888], [0.976, 10.098, 16.887], [4.591, 4.295, 21.325], [0.926, 6.15, 18.688]]}, "structure_after_r2SCAN": {"cell_angstrom": [10.5, 10.5, 30.0], "elements": "Si O O O O O O Si O Si O O Si O Si Si O O O O O O O Si O Si Si Si O Si O O Si O Si O O O Si Si O O O O O O Si Si O O O O O O Si Si O O O O O Si Si O O O O Si O Si O Si O Hf Hf O Hf Hf Hf O O Hf Hf O O Hf Hf O Hf O O O O O O O Hf O Hf Hf O O O Hf O O O O O O Hf O O Hf O O O Hf O O O Hf O O O Hf O Hf O O O O O O O Hf Hf O Hf Hf O O O O O P P O O O O O Ba O P O O O O O P O O P Ba O O O P", "tags": "0001010101010001011001101010100111000001011010011110001100101100101111101222212122212212112121222111122122112211111112222221122111212121122121111111111111111111111111111", "positions_angstrom": [[4.192, 7.309, 6.2], [10.113, 2.678, 6.876], [5.676, 0.878, 5.078], [6.177, 4.57, 12.23], [7.445, 2.252, 6.584], [3.275, 8.584, 12.09], [2.158, 2.069, 6.355], [3.739, 9.315, 10.703], [2.629, 6.923, 5.973], [1.606, 4.233, 11.242], [1.363, 6.406, 8.301], [2.286, 9.077, 10.043], [7.486, 5.762, 8.535], [6.693, 7.176, 8.422], [5.198, 10.013, 5.897], [8.098, 0.37, 9.665], [8.448, 8.192, 6.334], [7.536, 5.384, 10.126], [8.264, 8.525, 13.344], [10.499, 6.681, 5.933], [5.989, 3.708, 5.21], [2.375, 2.84, 10.885], [0.584, 7.436, 10.651], [3.377, 1.341, 7.15], [0.758, 9.826, 12.004], [1.363, 6.176, 6.673], [0.044, 0.563, 11.241], [5.959, 2.256, 5.96], [4.173, 0.356, 10.99], [1.162, 3.162, 7.036], [6.44, 9.789, 6.918], [1.248, 4.539, 18.21], [1.149, 6.142, 9.879], [9.016, 0.125, 10.976], [8.837, 1.728, 7.181], [5.156, 6.067, 5.841], [8.263, 9.516, 8.737], [6.666, 4.734, 7.58], [5.213, 7.354, 9.038], [1.802, 7.2, 14.469], [4.788, 8.552, 5.294], [5.529, 2.065, 12.315], [5.069, 6.071, 10.069], [4.737, 2.256, 7.06], [6.636, 0.827, 10.175], [1.644, 3.34, 8.592], [6.424, 5.077, 5.986], [5.682, 0.67, 11.486], [6.272, 9.904, 12.286], [4.263, 4.108, 13.832], [0.269, 4.804, 10.39], [8.926, 6.031, 7.851], [8.643, 1.626, 8.788], [3.774, 10.405, 6.566], [5.622, 3.395, 13.223], [6.717, 8.478, 12.99], [4.245, 7.67, 7.798], [7.83, 5.786, 5.486], [5.023, 8.668, 9.952], [1.404, 4.589, 6.35], [1.292, 7.432, 12.933], [1.645, 8.442, 11.575], [8.938, 6.659, 6.341], [8.978, 0.225, 6.569], [9.182, 3.777, 13.18], [2.813, 1.052, 8.648], [2.461, 5.548, 10.753], [1.935, 2.047, 9.543], [0.68, 1.104, 9.885], [6.274, 5.78, 11.148], [6.629, 7.138, 11.948], [8.029, 9.513, 7.126], [2.818, 8.335, 14.925], [9.78, 1.432, 24.115], [4.532, 9.265, 23.014], [1.033, 7.826, 24.538], [6.281, 1.43, 24.115], [0.609, 2.672, 19.204], [9.78, 6.681, 24.114], [4.494, 9.687, 20.878], [2.782, 8.148, 22.721], [8.03, 9.268, 23.017], [2.781, 6.678, 24.111], [4.585, 1.267, 19.396], [1.027, 5.385, 24.48], [1.031, 4.014, 23.012], [8.389, 0.016, 17.667], [8.026, 5.388, 24.487], [2.875, 0.43, 20.397], [1.118, 9.361, 20.923], [8.032, 2.58, 24.541], [1.158, 6.355, 19.904], [6.281, 2.9, 22.726], [10.074, 6.404, 18.077], [8.032, 7.829, 24.542], [4.53, 7.826, 24.54], [8.029, 4.018, 23.015], [0.923, 1.306, 20.582], [4.483, 9.276, 15.421], [6.186, 0.172, 20.298], [8.019, 9.748, 20.897], [2.781, 2.898, 22.72], [4.529, 2.577, 24.54], [4.479, 6.587, 17.814], [8.026, 0.139, 24.49], [9.769, 0.179, 22.53], [4.65, 8.422, 17.082], [8.023, 6.573, 20.441], [1.033, 2.576, 24.539], [2.776, 0.174, 22.529], [2.956, 4.781, 20.294], [9.716, 1.172, 18.699], [3.921, 4.555, 18.362], [9.974, 10.299, 20.396], [5.666, 0.545, 15.028], [0.387, 7.276, 15.271], [8.816, 9.116, 16.278], [1.031, 9.264, 23.013], [9.779, 8.153, 22.726], [6.276, 0.178, 22.53], [1.027, 0.136, 24.482], [4.531, 4.016, 23.013], [2.777, 5.424, 22.528], [6.74, 10.115, 18.482], [7.594, 1.855, 20.08], [6.281, 6.678, 24.114], [6.275, 5.427, 22.528], [6.141, 5.655, 20.214], [6.266, 6.433, 18.395], [4.18, 6.471, 19.906], [4.531, 0.135, 24.485], [9.69, 9.15, 18.686], [6.282, 8.151, 22.726], [2.33, 10.094, 18.578], [9.768, 5.428, 22.529], [3.808, 2.685, 17.85], [10.365, 8.221, 17.031], [9.78, 2.902, 22.726], [2.781, 1.429, 24.112], [9.629, 5.586, 20.452], [4.53, 5.384, 24.484], [6.642, 3.929, 18.971], [7.94, 4.174, 20.972], [2.678, 2.753, 19.625], [1.986, 6.927, 17.586], [-0.041, 3.025, 13.328], [6.347, 1.75, 15.649], [6.5, 2.896, 14.538], [2.441, 5.644, 14.598], [3.141, 3.567, 15.979], [4.569, 5.658, 15.874], [10.466, 1.821, 12.264], [9.379, 6.327, 12.725], [0.835, 4.077, 20.842], [7.803, 3.289, 19.69], [9.204, 3.736, 19.113], [3.296, 0.365, 16.34], [7.779, 1.356, 16.094], [5.694, 8.278, 14.204], [5.581, 2.338, 16.816], [3.602, 4.738, 15.151], [0.309, 2.404, 14.622], [1.125, 4.012, 12.784], [2.057, 0.264, 17.226], [9.636, 10.437, 14.272], [1.721, 1.764, 17.526], [0.909, 9.999, 16.54], [4.693, 4.18, 20.958], [1.051, 6.036, 18.386]]}, "run_times": ["melt and quench of 2 cells with the learned potential PET-MAD, 64 runs (169 atoms): 2,009 to 7,471 s each on 4 vCPUs (AMD EPYC, Intel Xeon).", "r²SCAN relaxation, 128 runs (169 atoms): 152 to 1,384 s each on 16 vCPUs (AMD EPYC, Intel Xeon).", "HSE06 single point, 4 runs (169 atoms): 619 to 763 s each on 16 vCPUs (AMD EPYC)."]}